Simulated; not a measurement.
{"material": "amorphous SiO₂/largely crystalline HfO₂ with an oxide layer of 75% Pm and 25% Lu", "family": "dipole layers between amorphous silica and largely crystalline hafnia", "design": {"dopant": "Pm", "codopant": "Lu", "share": 25}, "added_cations_1e14_per_cm2": {"Lu": 1.81, "Pm": 5.44}, "method": "Learned potentials made this structure. NEP89 quenched the two films, and PET-MAD relaxed them, and then, with every mass set to 25 u, melted the middle of the stack at 5000 K, held it at 3200 K for 4.5 ps, cooled it to 1400 K in 9 ps and then to 100 K, and relaxed it. r²SCAN in our DFT code at 500 eV (PAW, Γ point, dipole correction) then relaxed it for up to 12 steps, towards 0.12 eV/Å. Atoms tagged 0 stayed where the potentials put them, and those tagged 2 moved as one body. The undoped stacks' and crystalline oxides' values were calculated beforehand in our DFT code, with the same PAW files. A threshold shift is the vacuum step of a blank, which is the same stack with a layer of HfO₂, less this stack's. The learned potential is poor for open 4f shells, so it melted La in place of Pm, and only the DFT relaxation tells the two apart. There Pm is trivalent, with its 4f electrons held in the core, so their levels are left out of the gap.", "check_against_measurements": "This method missed its check: for six elements, differences between mean shifts were 0.32 V off, where 0.25 was allowed and predicting no change gives 0.44. That supports a large change's direction, and not its size. The other quantities are unchecked. No measured shift was compared for Lu. No measured shift was compared for Pm.", "limits": "There is no silicon channel, gate metal or fixed charge, and the layer was put at the interface by hand. The potentials have no explicit long-range electrostatics. PET-MAD's energies favour large dipoles more than r²SCAN's do, so it probably exaggerates differences between layers. The slab's free faces can set its gap. The melt's height is fixed by an assumed volume for each oxide, which the added thickness mostly repeats.", "note": "This is one small glass. Its step scatters from glass to glass by 0.6 to 1.2 V, depending on the layer, so only the mean of many is a prediction. A state's shares are as our DFT code divides it among the atoms, and another division would give other shares.", "caution": "Some of these results are doubtful; see the notes after them.", "zero_of_the_shifts": "The blank only adds HfO₂ to HfO₂, which should shift nothing, yet its vacuum step lies 0.26 ± 0.05 V from that of the stack with no layer, for an unknown cause. So the zero of these shifts is unsure by about that much, and those from the blank were mostly more negative than the measured ones.", "threshold_shift_of_all_cells_V": {"mean": -0.465, "standard_error": 0.071, "cells": 128, "mean_from_the_stack_with_no_layer": -0.201}, "r2SCAN": {"vacuum_step_hafnia_less_silica_eV": -1.241, "slab_gap_eV": 3.997, "highest_filled_state_shares": {"Si": 0.0, "O": 0.93, "Hf": 0.02, "Pm": 0.02, "Lu": 0.02}, "lowest_empty_state_shares": {"Si": 0.0, "O": 0.46, "Hf": 0.54, "Pm": 0.0, "Lu": 0.0}, "threshold_shift_V": -0.299, "largest_force_left_eV_per_angstrom": 0.083, "dopants": {"Lu": {"effective_coordination_number": 5.88, "oxygen_bond_angstrom": 2.229, "share_of_its_oxygens_on_Si": 0.08, "share_of_its_oxygens_on_Hf": 0.85}, "Pm": {"effective_coordination_number": 4.88, "oxygen_bond_angstrom": 2.359, "share_of_its_oxygens_on_Si": 0.35, "share_of_its_oxygens_on_Hf": 0.61}}, "Si_O_Si_bridges": 44, "oxygens_on_one_Si": 8, "O_O_bonds": 0}, "structure_from_the_learned_potentials": {"cell_angstrom": [10.5, 10.5, 30.0], "elements": "Si O Si O O O O Si Si Si O Si Si O O O O O Si O O O Si Si O O Si O O Si Si O Si O O O O O Si O O Si O O O O O Si Si O O O O Si Si O O O O O O Si Si O O O O Si O Si O O O Hf Hf O Hf Hf O Hf Hf O O O O O O O O O Hf Hf Hf O O O O O O O Hf Hf Hf Hf O O O O Hf O O O Hf O O Hf O O O O O Hf O O O O O Hf O O O O Hf O Hf Hf Hf Hf O O O O O Hf Pm Pm Lu O Lu O Pm Pm O O O Pm O O Pm O O O O O", "tags": "11111001000011011001110101010110000100111000010100101100000111001011101122211121121121111122211112121112121211111212221211212212111211111211122111111111111111111111", "positions_angstrom": [[6.464, 6.957, 9.866], [7.471, 9.596, 17.239], [1.858, 4.66, 10.805], [3.23, 1.568, 12.445], [7.19, 0.373, 9.95], [4.228, 0.771, 6.207], [3.615, 0.023, 8.561], [10.028, 6.227, 10.275], [8.544, 1.323, 6.322], [1.654, 8.799, 6.827], [7.317, 7.693, 6.304], [6.32, 3.353, 6.359], [7.707, 4.491, 11.073], [7.165, 3.262, 10.183], [10.498, 6.438, 8.748], [6.728, 5.821, 11.03], [9.146, 4.86, 10.478], [3.289, 8.769, 6.658], [4.272, 9.977, 7.176], [6.672, 8.391, 10.569], [9.464, 7.344, 18.55], [1.922, 10.342, 14.371], [1.027, 1.058, 6.038], [5.795, 3.045, 9.367], [3.034, 5.487, 8.224], [4.762, 2.174, 10.269], [7.544, 6.204, 6.946], [9.249, 7.468, 10.836], [8.376, 9.32, 8.187], [4.696, 1.454, 11.744], [6.707, 3.148, 13.599], [3.107, 3.1, 7.333], [0.102, 6.146, 7.168], [7.594, 2.522, 5.774], [7.888, 10.376, 5.907], [0.679, 8.098, 13.976], [9.104, 5.886, 6.639], [1.35, 9.315, 8.368], [1.832, 2.308, 12.856], [9.756, 0.15, 10.193], [0.899, 5.912, 11.086], [2.081, 4.222, 7.868], [1.308, 1.248, 7.644], [0.946, 4.78, 6.861], [2.177, 1.953, 5.26], [1.8, 3.688, 12.05], [8.712, 1.345, 7.967], [6.698, 9.917, 11.195], [7.343, 9.203, 6.907], [6.665, 4.953, 6.366], [3.21, 8.267, 13.134], [1.139, 9.95, 5.78], [5.181, 10.418, 11.555], [4.086, 5.62, 9.412], [8.544, 0.18, 9.091], [5.803, 9.532, 7.299], [6.145, 2.661, 7.837], [0.892, 7.412, 6.518], [7.179, 6.339, 8.525], [5.776, 4.216, 14.42], [1.542, 3.873, 9.393], [0.532, 0.31, 11.177], [2.012, 0.276, 8.755], [4.918, 3.121, 5.522], [3.366, 5.308, 10.839], [10.025, 1.533, 5.678], [1.748, 0.799, 10.225], [1.836, 9.055, 13.352], [5.172, 4.496, 9.162], [3.613, 2.255, 6.033], [4.863, 7.017, 9.518], [7.699, 9.955, 12.434], [1.977, 9.559, 22.891], [8.983, 7.887, 24.022], [0.244, 5.451, 22.413], [0.282, 6.283, 20.521], [9.086, 2.554, 21.814], [7.401, 0.29, 19.383], [8.992, 4.461, 22.919], [3.441, 3.916, 19.352], [5.71, 7.484, 20.173], [7.234, 6.642, 24.149], [5.37, 10.365, 18.87], [8.724, 1.942, 19.894], [5.481, 1.495, 23.596], [1.509, 4.014, 18.612], [6.871, 5.863, 20.4], [9.252, 7.595, 15.777], [3.856, 4.572, 17.496], [5.277, 2.974, 19.641], [3.724, 0.16, 23.428], [7.225, 0.159, 23.44], [5.48, 7.896, 24.015], [3.748, 8.713, 20.421], [3.695, 3.53, 21.52], [2.389, 5.795, 15.409], [10.49, 5.235, 16.61], [3.736, 9.082, 24.732], [0.014, 10.335, 16.566], [8.984, 1.491, 23.612], [3.635, 0.123, 19.716], [2.753, 0.02, 16.236], [3.559, 6.59, 16.953], [3.744, 5.454, 22.412], [3.584, 5.796, 20.369], [1.982, 1.495, 23.594], [3.253, 8.572, 16.525], [1.972, 6.988, 22.215], [7.33, 3.584, 19.074], [3.918, 0.962, 21.596], [9.091, 4.417, 19.107], [0.05, 2.497, 16.704], [1.906, 2.546, 21.88], [5.494, 4.468, 22.909], [6.787, 4.352, 17.336], [0.223, 0.157, 23.439], [5.474, 6.988, 22.209], [3.733, 6.64, 24.152], [2.454, 2.04, 19.892], [0.229, 9.077, 24.74], [2.284, 10.374, 18.308], [0.384, 6.457, 15.071], [7.223, 9.08, 24.74], [4.724, 0.212, 15.927], [1.993, 4.465, 22.91], [0.234, 6.636, 24.158], [7.273, 3.502, 21.38], [7.248, 5.452, 22.411], [0.266, 3.608, 21.335], [9.587, 5.672, 13.951], [7.586, 2.391, 14.732], [5.482, 9.56, 22.88], [9.294, 8.944, 17.243], [9.255, 9.939, 19.169], [0.096, 5.475, 18.574], [9.367, 8.116, 20.383], [5.5, 2.57, 21.831], [1.98, 7.891, 24.02], [7.006, 0.893, 21.483], [1.922, 6.807, 18.341], [0.261, 1.132, 21.643], [8.986, 6.984, 22.214], [8.977, 9.555, 22.894], [2.098, 7.551, 20.205], [8.807, 7.988, 12.951], [5.466, 2.48, 16.483], [1.821, 3.7, 16.342], [5.744, 2.18, 12.734], [5.48, 8.952, 16.83], [6.891, 7.009, 13.746], [9.882, 1.461, 14.946], [4.724, 6.593, 13.499], [5.209, 6.925, 15.763], [7.285, 8.712, 20.244], [1.498, 2.661, 14.384], [0.361, 1.435, 18.714], [3.048, 2.016, 16.768], [5.044, 7.358, 18.329], [7.596, 5.635, 15.512], [0.675, 8.87, 20.501], [0.468, 1.461, 12.354], [7.117, 1.797, 18.038], [7.706, 3.973, 12.602], [0.978, 9.481, 11.964]]}, "structure_after_r2SCAN": {"cell_angstrom": [10.5, 10.5, 30.0], "elements": "Si O Si O O O O Si Si Si O Si Si O O O O O Si O O O Si Si O O Si O O Si Si O Si O O O O O Si O O Si O O O O O Si Si O O O O Si Si O O O O O O Si Si O O O O Si O Si O O O Hf Hf O Hf Hf O Hf Hf O O O O O O O O O Hf Hf Hf O O O O O O O Hf Hf Hf Hf O O O O Hf O O O Hf O O Hf O O O O O Hf O O O O O Hf O O O O Hf O Hf Hf Hf Hf O O O O O Hf Pm Pm Lu O Lu O Pm Pm O O O Pm O O Pm O O O O O", "tags": "11111001000011011001110101010110000100111000010100101100000111001011101122211121121121111122211112121112121211111212221211212212111211111211122111111111111111111111", "positions_angstrom": [[6.473, 6.909, 9.883], [7.14, 9.41, 17.204], [1.835, 4.604, 10.805], [3.188, 1.481, 12.432], [7.192, 0.347, 9.965], [4.228, 0.771, 6.207], [3.615, 0.023, 8.561], [10.016, 6.186, 10.274], [8.544, 1.323, 6.322], [1.654, 8.799, 6.827], [7.317, 7.693, 6.304], [6.32, 3.353, 6.359], [7.725, 4.412, 11.033], [7.158, 3.198, 10.142], [10.498, 6.438, 8.748], [6.764, 5.751, 11.01], [9.161, 4.786, 10.428], [3.289, 8.769, 6.658], [4.272, 9.977, 7.176], [6.701, 8.342, 10.575], [9.146, 7.157, 18.379], [1.695, 10.194, 14.314], [1.027, 1.058, 6.038], [5.769, 3.007, 9.364], [3.034, 5.487, 8.224], [4.721, 2.125, 10.244], [7.544, 6.204, 6.946], [9.214, 7.389, 10.874], [8.376, 9.32, 8.187], [4.642, 1.356, 11.692], [6.687, 3.005, 13.516], [3.107, 3.1, 7.333], [0.102, 6.146, 7.168], [7.594, 2.522, 5.774], [7.888, 10.376, 5.907], [0.321, 8.028, 13.872], [9.104, 5.886, 6.639], [1.35, 9.315, 8.368], [1.768, 2.2, 12.809], [9.752, 0.105, 10.164], [0.886, 5.858, 11.09], [2.081, 4.222, 7.868], [1.308, 1.248, 7.644], [0.946, 4.78, 6.861], [2.177, 1.953, 5.26], [1.762, 3.601, 12.031], [8.712, 1.345, 7.967], [6.678, 9.875, 11.186], [7.343, 9.203, 6.907], [6.665, 4.953, 6.366], [2.951, 8.027, 13.205], [1.139, 9.95, 5.78], [5.128, 10.324, 11.483], [4.072, 5.592, 9.434], [8.544, 0.18, 9.091], [5.803, 9.532, 7.299], [6.145, 2.661, 7.837], [0.892, 7.412, 6.518], [7.179, 6.339, 8.525], [5.697, 4.056, 14.308], [1.547, 3.842, 9.382], [0.52, 0.215, 11.142], [2.012, 0.276, 8.755], [4.918, 3.121, 5.522], [3.347, 5.26, 10.864], [10.025, 1.533, 5.678], [1.733, 0.782, 10.225], [1.605, 8.881, 13.321], [5.145, 4.462, 9.188], [3.613, 2.255, 6.033], [4.864, 6.977, 9.566], [7.639, 9.884, 12.459], [1.632, 9.326, 22.694], [8.638, 7.655, 23.824], [-0.101, 5.218, 22.216], [-0.047, 6.076, 20.335], [8.735, 2.317, 21.613], [7.076, 0.09, 19.172], [8.648, 4.229, 22.722], [3.131, 3.702, 19.166], [5.393, 7.313, 20.003], [6.889, 6.41, 23.952], [5.017, 10.164, 18.713], [8.4, 1.747, 19.66], [5.136, 1.263, 23.399], [1.212, 3.898, 18.471], [6.525, 5.666, 20.209], [8.856, 7.437, 15.612], [3.573, 4.487, 17.364], [4.969, 2.784, 19.474], [3.379, -0.073, 23.231], [6.88, -0.073, 23.243], [5.136, 7.663, 23.818], [3.393, 8.509, 20.225], [3.346, 3.302, 21.326], [2.08, 5.669, 15.274], [10.123, 5.059, 16.424], [3.391, 8.849, 24.534], [-0.466, 10.218, 16.365], [8.639, 1.259, 23.415], [3.279, -0.085, 19.522], [2.617, -0.033, 16.099], [3.231, 6.472, 16.831], [3.399, 5.222, 22.215], [3.234, 5.579, 20.18], [1.638, 1.263, 23.397], [3.036, 8.505, 16.431], [1.627, 6.756, 22.018], [7.006, 3.393, 18.886], [3.571, 0.733, 21.393], [8.751, 4.257, 18.994], [-0.075, 2.309, 16.62], [1.55, 2.32, 21.684], [5.149, 4.235, 22.712], [6.529, 4.197, 17.149], [-0.122, -0.075, 23.242], [5.129, 6.755, 22.012], [3.388, 6.408, 23.955], [2.067, 1.821, 19.706], [-0.116, 8.845, 24.543], [1.925, 10.268, 18.08], [0.061, 6.323, 14.935], [6.878, 8.848, 24.543], [4.566, 0.109, 15.746], [1.648, 4.233, 22.713], [-0.111, 6.404, 23.961], [6.931, 3.282, 21.194], [6.904, 5.219, 22.214], [-0.087, 3.376, 21.148], [9.284, 5.596, 13.775], [7.549, 2.246, 14.65], [5.137, 9.328, 22.682], [8.952, 8.78, 17.098], [8.972, 9.76, 19.011], [-0.261, 5.282, 18.398], [9.044, 7.92, 20.216], [5.158, 2.351, 21.637], [1.635, 7.658, 23.823], [6.697, 0.676, 21.29], [1.574, 6.682, 18.133], [-0.094, 0.901, 21.444], [8.641, 6.752, 22.016], [8.632, 9.322, 22.697], [1.758, 7.332, 20.032], [8.491, 7.817, 12.904], [5.264, 2.375, 16.277], [1.619, 3.583, 16.252], [5.717, 2.033, 12.679], [5.212, 8.78, 16.626], [6.582, 6.894, 13.633], [9.76, 1.349, 14.818], [4.454, 6.387, 13.457], [4.928, 6.725, 15.632], [6.975, 8.524, 20.078], [1.401, 2.513, 14.335], [0.024, 1.176, 18.554], [2.973, 1.952, 16.704], [4.756, 7.201, 18.162], [7.279, 5.552, 15.389], [0.356, 8.667, 20.341], [0.409, 1.355, 12.321], [6.74, 1.614, 17.841], [7.688, 3.825, 12.536], [0.987, 9.369, 11.858]]}, "notes_on_the_results": {"known_limit": "Where our DFT code holds a lanthanide's 4f shell in the core, it uses pslibrary's PAW files with an added f projector. That projector was set by agreement with VASP, so a repeat in VASP isn't wholly independent. "}, "run_times": ["melt and quench of 2 cells with the learned potential PET-MAD, 64 runs (164 atoms): 3,929 to 6,379 s each on 4 vCPUs (AMD EPYC).", "r²SCAN relaxation in our DFT code, 128 runs (164 atoms): 197 to 1,053 s each on 16 vCPUs (AMD EPYC, Intel Xeon).", "HSE06 single point in our DFT code, 4 runs (164 atoms): 778 to 956 s each on 16 vCPUs (AMD EPYC, Intel Xeon)."]}